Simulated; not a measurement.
{"formula": "Sc3GaN", "space_group": "Pm-3m", "property": "plasma frequency and Fermi velocity", "method": {"name": "r²SCAN", "program": "The DFT code and BoltzTraP2 26.3.1", "known_error": "In our tests on 28 metals, its plasma frequencies missed the measured ones by 13% in the median and were mostly too high, most of all in the magnets Fe and FeSn, at 1.7 and 2.6 times the measured."}, "notes": ["BoltzTraP2 interpolated the bands from 110 irreducible k-points. The sums over the Fermi surface are at 300 K, without spin–orbit coupling. The plasma frequency is Drude's, unscreened. All electrons are taken to have one mean free path λ, which isn't calculated. Correlations that make electrons heavier are left out."], "structure": {"cell": {"a": 4.369}, "sites": [["Sc", "3c", 0, 0.5, 0.5], ["Ga", "1a", 0, 0, 0], ["N", "1b", 0.5, 0.5, 0.5]], "relaxed_in": "r²SCAN", "starting_structure": "a calculated one, made by putting other elements into a structure from the Materials Project or the Crystallography Open Database and relaxing it with the learned potential PET-OMat"}, "values": {"plasma_frequency_eV": 3.1, "rms_fermi_velocity_1e5_m_per_s": 3.75, "resistivity_times_mean_free_path_1e-16_ohm_m2": 19.3}, "ground_state": {"method": "r²SCAN", "program": "dft", "energy_above_hull_meV_per_atom": 0, "magnetic_order": "none"}, "run_times": {"this_property": ["r²SCAN single point with band energies, 3 runs (5 atoms, 9×9×9 k-mesh): from 6 s (bands at 110 k-points) to 11 s (bands at 320 k-points) on 4 vCPUs (AMD EPYC), summing to 24 s.", "BoltzTraP2, band interpolation and Boltzmann transport, 2 runs (5 atoms, 2 bands): 2 s (110 irreducible k-points) and 3 s (44 irreducible k-points) on 4 vCPUs (AMD EPYC).", "Together these used 1.9 vCPU-minutes."]}}